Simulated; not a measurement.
{"formula": "KInP2S7", "space_group": "C2", "property": "piezoelectric response", "method": {"name": "r²SCAN, from the Berry phases and stresses of strained cells, the Born charges and the vibrations at Γ, at 0 K", "program": "dft", "known_error": "In our tests of r²SCAN on three crystals like wurtzite, d₃₃ was 2 to 20% from the measured one, and a soft crystal's coefficients, or those whose electrons' and atoms' parts largely cancel, can be much further off."}, "notes": ["The coefficients are the independent ones of one domain, in Voigt's notation, with x along a and y in the plane of a and b. e is for a held strain, and d for a free crystal. Both change sign in the inverted crystal.", "The remaining notes are on the crystal's structure and ground state.", "The gap in r²SCAN is typically 20 to 30% too narrow, by our tests."], "caution": "Some of these results are doubtful; see the notes after them.", "structure": {"cell": {"a": 8.796, "b": 10.097, "c": 6.415, "beta": 98.08}, "sites": [["K", "2a", 0, 0, 0], ["In", "2b", 0, 0.5846, 0.5], ["P", "4c", 0.2003, 0.2471, 0.586], ["S", "2b", 0, 0.1257, 0.5], ["S", "4c", 0.1493, 0.4095, 0.748], ["S", "4c", 0.1726, 0.6248, 0.2072], ["S", "4c", 0.197, 0.772, 0.6721]], "relaxed_in": "r²SCAN", "starting_structure": "a measured one from the Crystallography Open Database"}, "values": {"largest_longitudinal_e_C_per_m2": null, "largest_longitudinal_d_pC_per_N": null, "largest_shear_d_pC_per_N": null, "size_of_hydrostatic_d_pC_per_N": null, "largest_longitudinal_g_mV_m_per_N": null, "largest_thickness_coupling_k2_percent": null, "largest_shear_thickness_coupling_k2_percent": null, "largest_clamped_film_e31f_C_per_m2": null, "largest_harvesting_figure_GPa": null, "e_C_per_m2": null, "d_pC_per_N": null}, "ground_state": {"method": "r²SCAN", "program": "dft", "energy_above_hull_meV_per_atom": 0, "magnetic_order": "none"}, "notes_on_the_results": {"notes": ["The numbers that follow are only as calculated, and are too unsure to count as results. A small error in the forces would change the coefficients e by more than a quarter, mostly through the vibration at 18 cm⁻¹. That vibration's kinetic energy is 67% S and 30% K.", "Piezoelectric stress coefficients, with x along a and y in the plane of a and b: e₁₄ = −0.06, e₁₆ = 0.14, e₂₁ = 0.15, e₂₂ = 0.20, e₂₃ = 0.10, e₂₅ = −0.42, e₃₄ = −0.04 and e₃₆ = 0.17 C/m². Strain coefficients, for a free crystal, as calculated but too unsure to count: d₁₄ = −14.9, d₁₆ = 9.7, d₂₁ = 11.2, d₂₂ = −4.4, d₂₃ = 9.4, d₂₅ = −154, d₃₄ = −9.5 and d₃₆ = 11.7 pC/N.", "Elastic constants, with the atoms free and no field: C₁₁ = 65.2, C₁₂ = 15.7, C₁₃ = 7.8, C₂₂ = 45.0, C₂₃ = 6.8, C₃₃ = 22.5, C₄₄ = 4.3, C₅₅ = 3.1, C₆₆ = 15.1, C₁₅ = 3.8, C₂₅ = −1.1, C₃₅ = 1.1 and C₄₆ = 0.2 GPa.", "The longitudinal e is largest in size along (x, y, z) = (−0.62, 0.71, 0.33), at +0.28 C/m². Of that, −0.09 comes from the electrons with the atoms held, and +0.37 from the atoms' shifts.", "The coupling k² of a plate's longitudinal thickness vibration is too unsure to count as a result, since a strain or a vibration is so soft that a small error in its stiffness would change it by more than a quarter. A shear thickness vibration's k² is too unsure to count as a result, since a small error in the forces would change it by more than a quarter.", "A clamped film's transverse coefficient e₃₁,f is too unsure to count as a result, since a small error in the forces would change it by more than a quarter.", "The strain coefficients d are too unsure to count one by one, since together they would change by more than a quarter with C₁₁, C₂₂, … C₆₆ each 1 GPa stiffer and the vibrations stiffer by their likely error. Most of that change comes from the vibrations, the lowest of which is at 18 cm⁻¹. So stiffened, the largest longitudinal d would be 18.1 pC/N, a plate's largest voltage coefficient g would be 171 mV m/N and the largest shear coefficient would be 61.0 pC/N. The hydrostatic coefficient is too unsure to count as a result, since a small error in the forces would change it by more than a quarter. The least principal strain coefficient for a field along the polar axis is too unsure to count as a result, since a small error in the forces would change it by more than a quarter.", "Those oversensitive figures came out as follows: the longitudinal k² 1.1%, the shear k² 12.5%, e₃₁,f 0.51 C/m², e₃₁,f²/ε 2.1 GPa, the largest longitudinal d 33.7 pC/N, a plate's largest g 241.8 mV m/N, the largest shear coefficient 154.1 pC/N, the hydrostatic coefficient 16.2 pC/N and the least principal strain coefficient −66.8 pC/N.", "The lowest vibration at Γ, at 18 cm⁻¹, is too near zero to tell whether the crystal would distort."]}, "run_times": {"this_property": ["r²SCAN DFPT Γ-point phonons, permittivity and Born charges with their ground state (11 atoms, 54 k-points, further k-points of its own for the field's response): 33 s on 16 vCPUs (AMD EPYC).", "r²SCAN DFPT Γ-point phonons with their ground state (11 atoms, 240 k-points): 73 s on 16 vCPUs (AMD EPYC).", "r²SCAN single point with Berry-phase polarisation, 9 runs (11 atoms, 4×4×4 k-mesh): 20 to 33 s each on 4 vCPUs (Intel Xeon), summing to 4.0 min.", "Together these used 44 vCPU-minutes."]}}